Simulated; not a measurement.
{"formula": "CrZrTi2S6", "space_group": "R3", "property": "magnetocrystalline anisotropy and orbital moments", "method": {"name": "r²SCAN with spin–orbit coupling, in the projected form, by second variation, summed by tetrahedra", "program": "dft", "known_error": "On 20 ferromagnetic metals in our tests, given their measured structures and orders, it had the measured easy direction for 16 and the anisotropy constant within a factor of two for 10, but another order can reverse its sign. r²SCAN has no unique form for spins that can tilt. On 60 random magnets with small cells, in the DFT code but with smearing, older PAW data and coarser k-meshes, the spin–orbit part in its multicollinear form, which we trust less, differed from the projected form's by a median of 21%, and had the other sign for 6. In the projected form, second variation came within 10% of self-consistent runs for 56 of the 58 of those that had both."}, "notes": ["The anisotropy is for 0 K, and includes the dipolar energy. We haven't tested the orbital moments against measurements.", "An element's sites are numbered as they come in the structure.", "The remaining notes are on the crystal's structure and ground state.", "Without a U, r²SCAN can turn an insulating sulfide or selenide with moments into a metal, as r²SCAN did GaV₄S₈ in our tests, though most such metals had no gap in HSE06 either.", "r²SCAN can give a metal moments that are too large, or that the real one lacks, and can choose the wrong order."], "caution": "The crystal's structure or ground state is in some doubt; see the notes after the results.", "structure": {"cell": {"a": 6.159, "c": 17.186}, "sites": [["Cr", "3a", 0, 0, 0], ["Zr", "3a", 0, 0, 0.501], ["Ti", "3a", 0, 0, 0.1812], ["Ti", "3a", 0, 0, 0.676], ["S", "9b", 0.0042, 0.3365, 0.2606], ["S", "9b", 0.0275, 0.679, 0.7557]], "relaxed_in": "r²SCAN", "starting_structure": "a calculated one from the Alexandria database"}, "values": {"anisotropy_constant_MJ_per_m3": -0.043, "anisotropy_energy_meV_per_magnetic_atom": -0.025, "easy_plane_at_right_angles_to": "c", "direction_is_clear_of_the_k_point_error": true, "field_that_turns_it_out_of_the_plane_T": 0.48, "spin_magnetisation_T": 0.23, "orbital_moments_μB": {"spins along c": {"Cr": -0.016, "Zr": -0.006, "Ti1": -0.019, "Ti2": -0.004}, "spins along a": {"Cr": -0.015, "Zr": -0.001, "Ti1": -0.01, "Ti2": -0.014}}}, "ground_state": {"method": "r²SCAN", "program": "dft", "energy_above_hull_meV_per_atom": 71, "magnetic_order": "ferrimagnetic", "kind_of_order_is_decided_in_this_method": false}, "notes_on_the_results": {"notes": ["Spin–orbit coupling is added to the collinear state by second variation. In r²SCAN the spin moments within atomic spheres are Cr 2.93, Zr 0.06, Ti1 0.77, Ti2 −0.46 μB. The magnetic atoms are taken to be those of Cr and Ti1.", "The spins lie in the plane at right angles to c. Along c they cost 0.0253 meV per magnetic atom more, so K = −0.043 MJ/m³, to within about 0.014 from the k-points and how they are summed.", "In meV per magnetic atom, the energy along a less that along c is made of −0.0325 from spin–orbit coupling in second variation with smearing, −0.0019 from removing the smearing and +0.0091 from the dipolar fields between the atoms (without a sample's shape). Half the change in each element's spin–orbit energy is Cr −0.0131, Zr −0.0139, Ti −0.0033, S −0.0023. That splits what two elements cause together equally between them, and would add up to the first part if second order were exact.", "Orbital moments are means over a site's atoms, projected on orthogonalised (Löwdin) atomic orbitals, in second variation, and positive where parallel to the atom's spin.", "As a magnet it has no easy axis, and so no magnetic hardness.", "The dipolar part is summed over the spin density of the run without spin–orbit coupling. It leaves out each atom's field on itself, taking an atom to be all the points that lie nearest to it. With touching spheres as the atoms, it would be +0.0089 meV per magnetic atom, in place of +0.0091.", "In its projected form, r²SCAN sees the spin density only along the direction that is being tested, so a tilt of the spins away from that direction has no exchange field.", "The finest k-mesh has 1,728 points. The directions' energies are summed on it by tetrahedra, which have no smearing but converge more slowly with the k-mesh. The density, the spin and orbital moments and the elements' shares have a Gaussian smearing of 0.1 eV. The PAW data and the cutoff, of 528 eV, are the defaults of the DFT code.", "The remaining notes are on the crystal's structure and ground state.", "The magnetic order is undecided, since the lowest states are too close to rank with confidence."]}, "run_times": {"this_property": ["r²SCAN single point (10 atoms, 6×6×6 k-mesh, spin-polarised): 31 s on 4 vCPUs (Intel Xeon).", "NumPy and SciPy, dipolar sum over the spin density: 5 s on 4 vCPUs (Intel Xeon).", "r²SCAN single point with force-theorem magnetic anisotropy, continued from the converged state (10 atoms, 6×6×6 k-mesh, 12×12×12 k-mesh for the non-self-consistent bands, spin-polarised): 5.0 min on 4 vCPUs (Intel Xeon).", "Together these used 23 vCPU-minutes."]}}